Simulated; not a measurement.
{"formula": "Sr2Cu3Zn2", "space_group": "C2/m", "property": "electric field gradients and quadrupole couplings", "method": {"name": "r²SCAN", "program": "dft", "known_error": "In our tests on 74 crystals, 83 quadrupole couplings of various elements lay typically 10% from the measured ones, and within 25% four times in five, though small ones can be far off."}, "notes": ["The gradients are for atoms at rest. Vzz is the tensor's principal value of largest size. A coupling is the size of eQVzz/h, for the isotope's tabulated quadrupole moment Q (Stone, IAEA, INDC(NDS)-0833, 2021). A site's number counts its element's sites in the structure's order."], "caution": "Some of these results are doubtful; see the notes after them.", "values": {"sites": {"Sr": {"Vzz_1e21_V_per_m2": -7.59, "asymmetry": 0.74, "isotope": "87Sr", "quadrupole_coupling_size_MHz": 56.0, "highest_NQR_line_MHz": 8.9}, "Cu1": {"Vzz_1e21_V_per_m2": 3.37, "asymmetry": 0.85, "Vzz_axis": "at 83° to its shortest bond (to Zn)", "isotope": "63Cu", "quadrupole_coupling_size_MHz": 17.9, "highest_NQR_line_MHz": 9.99}, "Cu2": {"Vzz_1e21_V_per_m2": 4.48, "asymmetry": 0.32, "Vzz_axis": "at 70° to its shortest bond (to Zn)", "isotope": "63Cu", "quadrupole_coupling_size_MHz": 23.9, "highest_NQR_line_MHz": 12.1}, "Zn": {"Vzz_1e21_V_per_m2": 6.83, "asymmetry": 0.07, "isotope": "67Zn", "quadrupole_coupling_size_MHz": 20.2, "highest_NQR_line_MHz": 6.04}}}, "structure": {"cell": {"a": 11.288, "b": 4.043, "c": 7.311, "beta": 119.37}, "sites": [["Sr", "4i", 0.367, 0, 0.2484], ["Cu", "2a", 0, 0, 0], ["Cu", "4i", 0.1672, 0, 0.4218], ["Zn", "4i", 0.3729, 0, 0.7977]], "relaxed_in": "r²SCAN", "starting_structure": "a calculated one from the Alexandria database"}, "ground_state": {"method": "r²SCAN", "program": "dft", "energy_above_hull_meV_per_atom": 71, "magnetic_order": "none"}, "notes_on_the_results": {"notes": ["By Löwdin's projections, Cu1's d orbitals hold 9.80 electrons, and dxy + dx²−y² − (dxz + dyz)/2 − dz² is −0.02, with z along the axis of Vzz; Cu2's d orbitals hold 9.80 electrons, and dxy + dx²−y² − (dxz + dyz)/2 − dz² is −0.01, with z along the axis of Vzz. These counts move charge from anions to cations, so they compare only between sites with like neighbours, and to about 0.03 electron. A positive imbalance makes Vzz more positive, but uneven p orbitals, which aren't counted, often outweigh it.", "At Sr and Zn, a coarser mesh of k-points may change the gradient by up to a quarter, or by 0.04 × 10²¹ V/m² where it is small.", "Where the asymmetry is near 1, Vzz's sign and axis say little."]}, "run_times": {"this_property": ["r²SCAN single point with electric field gradients, 2 runs (7 atoms): 23 s (1,323 k-points) and 34 s (2,673 k-points) on 16 vCPUs (AMD EPYC).", "r²SCAN single point (7 atoms, 672 k-points): 18 s on 16 vCPUs (AMD EPYC).", "Together these used 20 vCPU-minutes."]}}